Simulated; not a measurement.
{"series": "Guests on C's site in Si2CN4 (Aea2)", "what_changes": "the guest", "about": "These values are gathered from the members' own records, and the series may have further members that aren't given here. A pair of members is compared in the methods that have both. The methods disagree on it if two put it in opposite orders, each by more than any stated margin, and it's otherwise too close to tell if one is within that margin. Signs are counted likewise. A percentage is null where the mean size is within the margin. Agreement between methods doesn't show that they're right.", "quantities": [{"quantity": "the donor level, at which it stops being positive, in eV below the conduction-band bottom", "methods_and_checks": ["Each member is one guest atom in a supercell at one k-point, corrected for the cell's size, and usually by a larger cell in r²SCAN, which in narrow gaps has four. With VASP its structures were searched for in PBEsol and relaxed in r²SCAN, with rVV10 where that is named. The hybrids HSE06 and DD-RSH-CAM, in our DFT code, start mainly from those and from each other's, and r²SCAN's levels are set against HSE06's band edges, so the three aren't independent. Spin–orbit coupling is left out. Where an element has several sites, members may be on different ones. A value that isn't settled is left out, and the members' own records have further doubts. On 104 measured levels r²SCAN was 14% of the gap off on average, which passed our mark. It missed on 3d metals on a site and in Ge. On 105 measured levels HSE06 was 13% of the gap off on average, which passed our mark. It missed on 3d metals on a site, on interstitials and in Ge. On 98 measured levels DD-RSH-CAM was 16% of the gap off on average, which passed our mark. It missed on 3d metals on a site, on interstitials, in Ge, on single acceptors, on interstitial hydrogen and on 3d metals. The tests of the method as it's run here weren't blind: the calculation, and our rules for which values count, were refined after results on those cases had been seen, though nothing was fitted to them. In earlier blind tests against measurement, all three passed our mark on hydrogen and missed it on single donors, and r²SCAN passed it on 3d metals and missed it on single acceptors. A level in the gap is never negative, so the tally of signs says nothing here."], "members": [{"member": "Li", "note": "It isn't settled in DD-RSH-CAM. In HSE06 and DD-RSH-CAM a state came from a start with a further trapped hole, which r²SCAN wasn't given.", "r²SCAN": 2.91, "HSE06": 2.62}, {"member": "B", "note": "None is counted, though there may be one, in r²SCAN and HSE06.", "DD-RSH-CAM": 6.85}, {"member": "Al", "note": "It is (+3/0) in HSE06.", "r²SCAN": 4.44, "HSE06": 4.46, "DD-RSH-CAM": 5.03}, {"member": "P", "note": "It isn't settled in r²SCAN.", "HSE06": 4.47, "DD-RSH-CAM": 5.04}, {"member": "Sc", "note": "In DD-RSH-CAM a state came from a start with a further trapped hole, which r²SCAN wasn't given.", "r²SCAN": 4.11, "HSE06": 3.99, "DD-RSH-CAM": 4.78}, {"member": "Ti", "r²SCAN": 4.12, "HSE06": 4.28, "DD-RSH-CAM": 4.94}, {"member": "V", "note": "It has no larger supercell.", "r²SCAN": 3.29, "HSE06": 3.58, "DD-RSH-CAM": 5.14}, {"member": "Cr", "r²SCAN": 3.76, "HSE06": 4.13, "DD-RSH-CAM": 4.88}, {"member": "Mn", "r²SCAN": 4.13, "HSE06": 4.48, "DD-RSH-CAM": 5.39}, {"member": "Fe", "r²SCAN": 4.46, "HSE06": 4.67, "DD-RSH-CAM": 5.17}, {"member": "Co", "note": "It isn't settled in DD-RSH-CAM.", "r²SCAN": 4.64, "HSE06": 4.9}, {"member": "Cu", "note": "It isn't settled in r²SCAN. It was also given starting structures that our other runs suggested, which other members may have lacked.", "HSE06": 4.58, "DD-RSH-CAM": 5.5}, {"member": "Zn", "r²SCAN": 4.49, "HSE06": 4.43, "DD-RSH-CAM": 5.27}, {"member": "Ga", "note": "None is counted, though there may be one, in r²SCAN. It isn't settled in HSE06 and DD-RSH-CAM."}, {"member": "Ge", "note": "It rests on a trapped carrier's orbital in r²SCAN.", "r²SCAN": 4.98, "HSE06": 5.45, "DD-RSH-CAM": 6.16}, {"member": "As", "note": "None is counted, though there may be one, in r²SCAN.", "HSE06": 5.69, "DD-RSH-CAM": 6.29}, {"member": "Y", "note": "In DD-RSH-CAM a state came from a start with a further trapped hole, which r²SCAN wasn't given.", "r²SCAN": 3.96, "HSE06": 3.84, "DD-RSH-CAM": 4.47}, {"member": "Zr", "note": "It rests on a trapped carrier's orbital in r²SCAN.", "r²SCAN": 3.7, "HSE06": 4.16, "DD-RSH-CAM": 4.85}, {"member": "Nb", "note": "It is (+1/−1) in HSE06 and DD-RSH-CAM.", "r²SCAN": 2.54, "HSE06": 2.49, "DD-RSH-CAM": 3.17}, {"member": "Mo", "r²SCAN": 3.06, "HSE06": 3.14, "DD-RSH-CAM": 4.23}, {"member": "Ru", "r²SCAN": 3.68, "HSE06": 3.81, "DD-RSH-CAM": 4.84}, {"member": "Rh", "r²SCAN": 3.91, "HSE06": 4.11, "DD-RSH-CAM": 4.83}, {"member": "Pd", "note": "It was also given starting structures that our other runs suggested, which other members may have lacked.", "r²SCAN": 4.35, "HSE06": 4.61, "DD-RSH-CAM": 5.21}, {"member": "Ag", "r²SCAN": 4.53, "HSE06": 4.34, "DD-RSH-CAM": 4.85}, {"member": "Cd", "note": "It was also given starting structures that our other runs suggested, which other members may have lacked.", "r²SCAN": 4.0, "HSE06": 4.18, "DD-RSH-CAM": 4.68}, {"member": "In", "note": "It isn't settled in r²SCAN.", "HSE06": 4.23, "DD-RSH-CAM": 5.1}, {"member": "Sn", "note": "It is (+2/0) in HSE06. It rests on a trapped carrier's orbital in r²SCAN.", "r²SCAN": 4.87, "HSE06": 5.04, "DD-RSH-CAM": 5.7}, {"member": "Sb", "note": "None is counted, though there may be one, in r²SCAN. It isn't settled in HSE06 and DD-RSH-CAM. HSE06 isn't given the part of the larger supercell's change that it has already gained."}, {"member": "La", "note": "It isn't settled in r²SCAN. In HSE06 and DD-RSH-CAM a state came from a start with a further trapped hole, which r²SCAN wasn't given.", "HSE06": 3.86, "DD-RSH-CAM": 4.46}, {"member": "Gd", "note": "Its 4f electrons are held in the core. In DD-RSH-CAM a state came from a start with a further trapped hole, which r²SCAN wasn't given.", "r²SCAN": 3.99, "HSE06": 3.91, "DD-RSH-CAM": 4.46}, {"member": "Er", "note": "Its 4f electrons are held in the core. In DD-RSH-CAM a state came from a start with a further trapped hole, which r²SCAN wasn't given.", "r²SCAN": 4.05, "HSE06": 3.91, "DD-RSH-CAM": 4.43}, {"member": "Hf", "r²SCAN": 3.7, "HSE06": 3.86, "DD-RSH-CAM": 4.55}, {"member": "Ta", "note": "It is (+1/−1) in HSE06 and DD-RSH-CAM.", "r²SCAN": 2.61, "HSE06": 2.56, "DD-RSH-CAM": 3.24}, {"member": "W", "note": "It is (+1/−1) in DD-RSH-CAM.", "r²SCAN": 3.4, "HSE06": 3.35, "DD-RSH-CAM": 3.83}, {"member": "Re", "note": "It is (+1/−1) in DD-RSH-CAM.", "r²SCAN": 3.55, "HSE06": 3.47, "DD-RSH-CAM": 4.09}, {"member": "Ir", "r²SCAN": 4.08, "HSE06": 3.93, "DD-RSH-CAM": 4.81}, {"member": "Pt", "note": "It rests on a trapped carrier's orbital in r²SCAN.", "r²SCAN": 5.1, "HSE06": 5.4, "DD-RSH-CAM": 5.6}, {"member": "Au", "r²SCAN": 4.6, "HSE06": 4.75, "DD-RSH-CAM": 7.08}, {"member": "Pb", "note": "In DD-RSH-CAM a state came from a start with a further trapped hole, which r²SCAN wasn't given.", "r²SCAN": 4.66, "HSE06": 4.67, "DD-RSH-CAM": 5.44}, {"member": "Bi", "note": "None is counted, though there may be one, in r²SCAN. It isn't settled in HSE06 and DD-RSH-CAM."}], "agreement": {"margin": 0.05, "all methods": {"on_each_member's_sign": {"agree": 36, "disagree": 0}, "on_each_pair's_order": {"agree": 499, "disagree": 71, "too_close_to_tell": 50}}, "DD-RSH-CAM against HSE06": {"on_each_member's_sign": {"agree": 34, "disagree": 0}, "on_each_pair's_order": {"agree": 473, "disagree": 40, "too_close_to_tell": 48}, "mean_difference": 0.755, "mean_absolute_difference_as_percent_of_the_mean_size": 18.1, "mean_absolute_difference_in_changes_between_members_as_percent_of_their_mean_size": 41.0}, "r²SCAN against HSE06": {"on_each_member's_sign": {"agree": 31, "disagree": 0}, "on_each_pair's_order": {"agree": 404, "disagree": 25, "too_close_to_tell": 36}, "mean_difference": -0.0919, "mean_absolute_difference_as_percent_of_the_mean_size": 4.4, "mean_absolute_difference_in_changes_between_members_as_percent_of_their_mean_size": 27.7}}}, {"quantity": "the acceptor level, at which it turns negative, in eV above the valence-band top", "methods_and_checks": ["Each member is one guest atom in a supercell at one k-point, corrected for the cell's size, and usually by a larger cell in r²SCAN, which in narrow gaps has four. With VASP its structures were searched for in PBEsol and relaxed in r²SCAN, with rVV10 where that is named. The hybrids HSE06 and DD-RSH-CAM, in our DFT code, start mainly from those and from each other's, and r²SCAN's levels are set against HSE06's band edges, so the three aren't independent. Spin–orbit coupling is left out. Where an element has several sites, members may be on different ones. A value that isn't settled is left out, and the members' own records have further doubts. On 104 measured levels r²SCAN was 14% of the gap off on average, which passed our mark. It missed on 3d metals on a site and in Ge. On 105 measured levels HSE06 was 13% of the gap off on average, which passed our mark. It missed on 3d metals on a site, on interstitials and in Ge. On 98 measured levels DD-RSH-CAM was 16% of the gap off on average, which passed our mark. It missed on 3d metals on a site, on interstitials, in Ge, on single acceptors, on interstitial hydrogen and on 3d metals. The tests of the method as it's run here weren't blind: the calculation, and our rules for which values count, were refined after results on those cases had been seen, though nothing was fitted to them. In earlier blind tests against measurement, all three passed our mark on hydrogen and missed it on single donors, and r²SCAN passed it on 3d metals and missed it on single acceptors. A level in the gap is never negative, so the tally of signs says nothing here."], "members": [{"member": "Be", "note": "In DD-RSH-CAM a state came from a start with a further trapped hole, which r²SCAN wasn't given.", "r²SCAN": 2.16, "HSE06": 2.14, "DD-RSH-CAM": 3.36}, {"member": "B", "note": "It rests on a trapped carrier's orbital in r²SCAN.", "r²SCAN": 2.28, "HSE06": 1.61, "DD-RSH-CAM": 2.57}, {"member": "Al", "r²SCAN": 2.37, "HSE06": 2.15, "DD-RSH-CAM": 3.14}, {"member": "P", "note": "It rests on a trapped carrier's orbital in r²SCAN.", "r²SCAN": 2.91, "HSE06": 2.22, "DD-RSH-CAM": 3.2}, {"member": "Sc", "note": "In DD-RSH-CAM a state came from a start with a further trapped hole, which r²SCAN wasn't given.", "r²SCAN": 2.91, "HSE06": 2.68, "DD-RSH-CAM": 3.85}, {"member": "Ti", "note": "It is (0/−2) in HSE06 and DD-RSH-CAM.", "r²SCAN": 4.26, "HSE06": 4.3, "DD-RSH-CAM": 5.19}, {"member": "V", "note": "It has no larger supercell.", "r²SCAN": 3.78, "HSE06": 3.88, "DD-RSH-CAM": 4.88}, {"member": "Cr", "r²SCAN": 3.67, "HSE06": 3.58, "DD-RSH-CAM": 3.94}, {"member": "Mn", "r²SCAN": 3.17, "HSE06": 2.96, "DD-RSH-CAM": 4.39}, {"member": "Fe", "r²SCAN": 3.24, "HSE06": 2.9, "DD-RSH-CAM": 3.7}, {"member": "Co", "note": "It isn't settled in DD-RSH-CAM.", "r²SCAN": 3.12, "HSE06": 2.83}, {"member": "Cu", "note": "It was also given starting structures that our other runs suggested, which other members may have lacked.", "r²SCAN": 2.19, "HSE06": 2.03, "DD-RSH-CAM": 3.55}, {"member": "Zn", "r²SCAN": 2.1, "HSE06": 2.02, "DD-RSH-CAM": 3.17}, {"member": "Ga", "note": "It rests on a trapped carrier's orbital in r²SCAN.", "r²SCAN": 2.15, "HSE06": 1.62, "DD-RSH-CAM": 2.73}, {"member": "Ge", "r²SCAN": 2.79, "HSE06": 2.88, "DD-RSH-CAM": 3.74}, {"member": "As", "note": "It rests on a trapped carrier's orbital in r²SCAN.", "r²SCAN": 2.53, "HSE06": 1.92, "DD-RSH-CAM": 2.87}, {"member": "Y", "note": "In DD-RSH-CAM a state came from a start with a further trapped hole, which r²SCAN wasn't given.", "r²SCAN": 2.74, "HSE06": 2.53, "DD-RSH-CAM": 3.72}, {"member": "Zr", "note": "None is counted, though there may be one, in r²SCAN. It isn't settled in HSE06 and DD-RSH-CAM."}, {"member": "Nb", "note": "It is (+1/−1) in HSE06 and DD-RSH-CAM.", "r²SCAN": 3.33, "HSE06": 3.29, "DD-RSH-CAM": 4.29}, {"member": "Mo", "r²SCAN": 2.99, "HSE06": 3.09, "DD-RSH-CAM": 4.36}, {"member": "Ru", "r²SCAN": 2.71, "HSE06": 2.83, "DD-RSH-CAM": 4.15}, {"member": "Rh", "r²SCAN": 2.81, "HSE06": 2.9, "DD-RSH-CAM": 4.22}, {"member": "Pd", "note": "It was also given starting structures that our other runs suggested, which other members may have lacked.", "r²SCAN": 2.7, "HSE06": 2.85, "DD-RSH-CAM": 3.98}, {"member": "Ag", "r²SCAN": 2.13, "HSE06": 2.09, "DD-RSH-CAM": 3.2}, {"member": "Cd", "note": "It is (0/−2) in each method. It was also given starting structures that our other runs suggested, which other members may have lacked.", "r²SCAN": 3.41, "HSE06": 3.47, "DD-RSH-CAM": 4.46}, {"member": "In", "note": "It rests on a trapped carrier's orbital in r²SCAN.", "r²SCAN": 1.95, "HSE06": 1.61, "DD-RSH-CAM": 2.74}, {"member": "Sn", "r²SCAN": 2.77, "HSE06": 2.75, "DD-RSH-CAM": 3.55}, {"member": "Sb", "note": "It rests on a trapped carrier's orbital in r²SCAN. HSE06 isn't given the part of the larger supercell's change that it has already gained.", "r²SCAN": 2.39, "HSE06": 1.96, "DD-RSH-CAM": 3.06}, {"member": "La", "note": "It rests on a trapped carrier's orbital in r²SCAN. In HSE06 and DD-RSH-CAM a state came from a start with a further trapped hole, which r²SCAN wasn't given.", "r²SCAN": 2.69, "HSE06": 2.47, "DD-RSH-CAM": 3.68}, {"member": "Gd", "note": "Its 4f electrons are held in the core. In DD-RSH-CAM a state came from a start with a further trapped hole, which r²SCAN wasn't given.", "r²SCAN": 2.77, "HSE06": 2.53, "DD-RSH-CAM": 3.71}, {"member": "Er", "note": "Its 4f electrons are held in the core. In DD-RSH-CAM a state came from a start with a further trapped hole, which r²SCAN wasn't given.", "r²SCAN": 2.83, "HSE06": 2.54, "DD-RSH-CAM": 3.74}, {"member": "Ta", "note": "It is (+1/−1) in HSE06 and DD-RSH-CAM.", "r²SCAN": 3.26, "HSE06": 3.22, "DD-RSH-CAM": 4.21}, {"member": "W", "note": "It is (+1/−1) in DD-RSH-CAM.", "r²SCAN": 3.02, "HSE06": 2.94, "DD-RSH-CAM": 3.63}, {"member": "Re", "note": "It is (+1/−1) in DD-RSH-CAM.", "r²SCAN": 2.66, "HSE06": 2.53, "DD-RSH-CAM": 3.37}, {"member": "Ir", "r²SCAN": 2.56, "HSE06": 2.36, "DD-RSH-CAM": 3.56}, {"member": "Pt", "r²SCAN": 3.29, "HSE06": 3.1, "DD-RSH-CAM": 3.82}, {"member": "Au", "r²SCAN": 2.14, "HSE06": 2.02, "DD-RSH-CAM": 3.21}, {"member": "Pb", "note": "In DD-RSH-CAM a state came from a start with a further trapped hole, which r²SCAN wasn't given.", "r²SCAN": 2.64, "HSE06": 2.64, "DD-RSH-CAM": 3.68}, {"member": "Bi", "note": "It rests on a trapped carrier's orbital in r²SCAN.", "r²SCAN": 2.55, "HSE06": 2.24, "DD-RSH-CAM": 3.38}], "agreement": {"margin": 0.05, "all methods": {"on_each_member's_sign": {"agree": 38, "disagree": 0}, "on_each_pair's_order": {"agree": 527, "disagree": 99, "too_close_to_tell": 77}}, "HSE06 against r²SCAN": {"on_each_member's_sign": {"agree": 38, "disagree": 0}, "on_each_pair's_order": {"agree": 582, "disagree": 50, "too_close_to_tell": 71}, "mean_difference": -0.166, "mean_absolute_difference_as_percent_of_the_mean_size": 7.4, "mean_absolute_difference_in_changes_between_members_as_percent_of_their_mean_size": 42.4}, "DD-RSH-CAM against r²SCAN": {"on_each_member's_sign": {"agree": 37, "disagree": 0}, "on_each_pair's_order": {"agree": 510, "disagree": 84, "too_close_to_tell": 72}, "mean_difference": 0.896, "mean_absolute_difference_as_percent_of_the_mean_size": 32.2, "mean_absolute_difference_in_changes_between_members_as_percent_of_their_mean_size": 62.5}}}, {"quantity": "formation energy from the elements at 0 K, with the Fermi level in mid-gap, in eV", "methods_and_checks": ["The guest comes from its element at 0 K, and any atom that it replaces returns to its own, so no compound limits their chemical potentials. The Fermi level is in the middle of HSE06's gap, and each method has its own lowest charge there. The elements have r²SCAN's structures and magnetic orders in each method, but for weak moments and moves worth under 0.05 eV, and any change that r²SCAN found in a larger supercell is added in each. Unless it's noted otherwise, the r²SCAN and rev-vdW-DF2 values are VASP's, shifted by our DFT code's difference from it on single points in r²SCAN. The HSE06 value comes from the same code and supercells as its levels, with no dispersion forces. The rev-vdW-DF2 value comes from single points in VASP on r²SCAN's structures and spins, at each charge within 0.5 eV of the lowest in r²SCAN. HSE06's and rev-vdW-DF2's formation energies haven't been checked against measurements."], "members": [{"member": "Be", "note": "The charge in mid-gap is −1 in r²SCAN, −2 in rev-vdW-DF2. In DD-RSH-CAM a state came from a start with a further trapped hole, which r²SCAN wasn't given.", "r²SCAN": 2.06, "rev-vdW-DF2": 1.94}, {"member": "B", "r²SCAN": -0.79, "HSE06": -0.72, "rev-vdW-DF2": -0.7}, {"member": "Al", "r²SCAN": 1.76, "HSE06": 1.97, "rev-vdW-DF2": 1.62}, {"member": "P", "r²SCAN": 0.63}, {"member": "Sc", "note": "The charge in mid-gap is 0 in r²SCAN, −1 in rev-vdW-DF2. In DD-RSH-CAM a state came from a start with a further trapped hole, which r²SCAN wasn't given.", "r²SCAN": 0.56, "rev-vdW-DF2": 0.25}, {"member": "Ti", "note": "HSE06's value rests on elemental Ti, and a hybrid is poorly suited to a metal with partly filled d bands.", "r²SCAN": -0.17, "HSE06": -0.04, "rev-vdW-DF2": -0.25}, {"member": "V", "note": "HSE06's value rests on elemental V, and a hybrid is poorly suited to a metal with partly filled d bands. It has no larger supercell.", "r²SCAN": 1.28, "HSE06": 1.04, "rev-vdW-DF2": 1.45}, {"member": "Cr", "note": "HSE06's value rests on elemental Cr, and a hybrid is poorly suited to a magnetic metal.", "r²SCAN": 2.35, "HSE06": 2.6, "rev-vdW-DF2": 2.27}, {"member": "Mn", "note": "HSE06's value rests on elemental Mn, and a hybrid is poorly suited to a magnetic metal.", "r²SCAN": 2.81, "HSE06": 3.02, "rev-vdW-DF2": 2.81}, {"member": "Fe", "note": "HSE06's value rests on elemental Fe, and a hybrid is poorly suited to a magnetic metal.", "r²SCAN": 3.98, "HSE06": 4.02, "rev-vdW-DF2": 4.0}, {"member": "Co", "note": "The charge in mid-gap is 0 in r²SCAN, −1 in HSE06, 0 in rev-vdW-DF2. HSE06's value rests on elemental Co, and a hybrid is poorly suited to a magnetic metal.", "r²SCAN": 4.39, "HSE06": 4.28, "rev-vdW-DF2": 4.48}, {"member": "Cu", "note": "It was also given starting structures that our other runs suggested, which other members may have lacked.", "r²SCAN": 4.93, "HSE06": 5.15, "rev-vdW-DF2": 4.71}, {"member": "Zn", "note": "The charge in mid-gap is −1 in r²SCAN, −1 in HSE06, −2 in rev-vdW-DF2.", "r²SCAN": 3.95, "HSE06": 4.07, "rev-vdW-DF2": 3.59}, {"member": "Ga", "r²SCAN": 2.6, "HSE06": 2.75, "rev-vdW-DF2": 2.38}, {"member": "Ge", "r²SCAN": 3.18, "rev-vdW-DF2": 3.04}, {"member": "As", "r²SCAN": 2.1, "rev-vdW-DF2": 1.98}, {"member": "Zr", "note": "HSE06's value rests on elemental Zr, and a hybrid is poorly suited to a metal with partly filled d bands.", "r²SCAN": -0.26, "HSE06": 0.03, "rev-vdW-DF2": -0.23}, {"member": "Nb", "note": "HSE06's value rests on elemental Nb, and a hybrid is poorly suited to a metal with partly filled d bands.", "r²SCAN": 1.16, "HSE06": 1.37, "rev-vdW-DF2": 1.26}, {"member": "Mo", "note": "The charge in mid-gap is 0 in r²SCAN, 0 in HSE06, −1 in rev-vdW-DF2. HSE06's value rests on elemental Mo, and a hybrid is poorly suited to a metal with partly filled d bands.", "r²SCAN": 3.19, "HSE06": 3.33, "rev-vdW-DF2": 3.25}, {"member": "Ru", "note": "HSE06's value rests on elemental Ru, and a hybrid is poorly suited to a metal with partly filled d bands.", "r²SCAN": 4.93, "HSE06": 4.97, "rev-vdW-DF2": 4.84}, {"member": "Rh", "note": "The charge in mid-gap is −1 in r²SCAN, 0 in HSE06, −1 in rev-vdW-DF2. HSE06's value rests on elemental Rh, and a hybrid is poorly suited to a metal with partly filled d bands.", "r²SCAN": 5.44, "HSE06": 5.45, "rev-vdW-DF2": 5.36}, {"member": "Pd", "note": "HSE06's value rests on elemental Pd, and a hybrid is poorly suited to a metal with partly filled d bands. It was also given starting structures that our other runs suggested, which other members may have lacked.", "r²SCAN": 6.11, "HSE06": 6.13, "rev-vdW-DF2": 5.77}, {"member": "Ag", "r²SCAN": 6.25, "HSE06": 6.61}, {"member": "Cd", "note": "It was also given starting structures that our other runs suggested, which other members may have lacked.", "r²SCAN": 3.7, "HSE06": 3.75, "rev-vdW-DF2": 3.07}, {"member": "In", "r²SCAN": 3.95, "HSE06": 4.19, "rev-vdW-DF2": 3.65}, {"member": "Sn", "r²SCAN": 4.19, "rev-vdW-DF2": 3.89}, {"member": "Sb", "note": "HSE06 isn't given the part of the larger supercell's change that it has already gained.", "r²SCAN": 3.0, "rev-vdW-DF2": 2.82}, {"member": "Er", "note": "The 4f electrons of Er are held in the core, in the metal too, which may move all these values alike by some tenths of an eV. Its 4f electrons are held in the core. In DD-RSH-CAM a state came from a start with a further trapped hole, which r²SCAN wasn't given.", "r²SCAN": 0.58, "rev-vdW-DF2": 0.43}, {"member": "Hf", "r²SCAN": -0.05, "rev-vdW-DF2": -0.04}, {"member": "Ta", "note": "HSE06's value rests on elemental Ta, and a hybrid is poorly suited to a metal with partly filled d bands.", "r²SCAN": 1.18, "HSE06": 1.42, "rev-vdW-DF2": 1.26}, {"member": "W", "note": "HSE06's value rests on elemental W, and a hybrid is poorly suited to a metal with partly filled d bands.", "r²SCAN": 3.16, "HSE06": 3.5, "rev-vdW-DF2": 2.87}, {"member": "Re", "note": "HSE06's value rests on elemental Re, and a hybrid is poorly suited to a metal with partly filled d bands.", "r²SCAN": 3.74, "HSE06": 3.88, "rev-vdW-DF2": 3.68}, {"member": "Ir", "note": "HSE06's value rests on elemental Ir, and a hybrid is poorly suited to a metal with partly filled d bands.", "r²SCAN": 4.86, "HSE06": 4.93, "rev-vdW-DF2": 4.43}, {"member": "Pt", "note": "HSE06's value rests on elemental Pt, and a hybrid is poorly suited to a metal with partly filled d bands.", "r²SCAN": 4.68, "HSE06": 4.93, "rev-vdW-DF2": 4.62}, {"member": "Au", "r²SCAN": 5.54, "HSE06": 5.85, "rev-vdW-DF2": 5.33}, {"member": "Pb", "note": "In DD-RSH-CAM a state came from a start with a further trapped hole, which r²SCAN wasn't given.", "r²SCAN": 4.99, "rev-vdW-DF2": 4.72}, {"member": "Bi", "r²SCAN": 3.83, "rev-vdW-DF2": 3.55}], "agreement": {"margin": 0.1, "all methods": {"on_each_member's_sign": {"agree": 33, "disagree": 0, "too_close_to_tell": 3}, "on_each_pair's_order": {"agree": 584, "disagree": 8, "too_close_to_tell": 28}}, "rev-vdW-DF2 against r²SCAN": {"on_each_member's_sign": {"agree": 34, "disagree": 0, "too_close_to_tell": 1}, "on_each_pair's_order": {"agree": 562, "disagree": 3, "too_close_to_tell": 30}, "mean_difference": -0.137, "mean_absolute_difference_as_percent_of_the_mean_size": 5.8, "mean_absolute_difference_in_changes_between_members_as_percent_of_their_mean_size": 9.3}, "HSE06 against r²SCAN": {"on_each_member's_sign": {"agree": 24, "disagree": 0, "too_close_to_tell": 2}, "on_each_pair's_order": {"agree": 309, "disagree": 1, "too_close_to_tell": 15}, "mean_difference": 0.145, "mean_absolute_difference_as_percent_of_the_mean_size": 5.1, "mean_absolute_difference_in_changes_between_members_as_percent_of_their_mean_size": 6.8}}}, {"quantity": "its charge with the Fermi level in mid-gap", "methods_and_checks": ["Each member is one guest atom in a supercell at one k-point, corrected for the cell's size, and usually by a larger cell in r²SCAN, which in narrow gaps has four. With VASP its structures were searched for in PBEsol and relaxed in r²SCAN, with rVV10 where that is named. The hybrids HSE06 and DD-RSH-CAM, in our DFT code, start mainly from those and from each other's, and r²SCAN's levels are set against HSE06's band edges, so the three aren't independent. Spin–orbit coupling is left out. Where an element has several sites, members may be on different ones. A value that isn't settled is left out, and the members' own records have further doubts. On 104 measured levels r²SCAN was 14% of the gap off on average, which passed our mark. It missed on 3d metals on a site and in Ge. On 105 measured levels HSE06 was 13% of the gap off on average, which passed our mark. It missed on 3d metals on a site, on interstitials and in Ge. On 98 measured levels DD-RSH-CAM was 16% of the gap off on average, which passed our mark. It missed on 3d metals on a site, on interstitials, in Ge, on single acceptors, on interstitial hydrogen and on 3d metals. The tests of the method as it's run here weren't blind: the calculation, and our rules for which values count, were refined after results on those cases had been seen, though nothing was fitted to them. In earlier blind tests against measurement, all three passed our mark on hydrogen and missed it on single donors, and r²SCAN passed it on 3d metals and missed it on single acceptors. In the tallies, a charge of 0 or two equal charges count as too close to tell."], "members": [{"member": "Be", "note": "In DD-RSH-CAM a state came from a start with a further trapped hole, which r²SCAN wasn't given.", "r²SCAN": -1.0}, {"member": "B", "r²SCAN": -1.0, "HSE06": -1.0, "DD-RSH-CAM": -1.0}, {"member": "Al", "r²SCAN": -1.0, "HSE06": -1.0, "DD-RSH-CAM": -1.0}, {"member": "P", "r²SCAN": 0.0}, {"member": "Sc", "note": "In DD-RSH-CAM a state came from a start with a further trapped hole, which r²SCAN wasn't given.", "r²SCAN": 0.0}, {"member": "Ti", "r²SCAN": 0.0, "HSE06": 0.0, "DD-RSH-CAM": 0.0}, {"member": "V", "note": "It has no larger supercell.", "r²SCAN": 0.0, "HSE06": 0.0, "DD-RSH-CAM": 0.0}, {"member": "Cr", "r²SCAN": 0.0, "HSE06": 0.0, "DD-RSH-CAM": 0.0}, {"member": "Mn", "r²SCAN": 0.0, "HSE06": 0.0, "DD-RSH-CAM": 0.0}, {"member": "Fe", "r²SCAN": 0.0, "HSE06": 0.0, "DD-RSH-CAM": -1.0}, {"member": "Co", "r²SCAN": 0.0, "HSE06": -1.0}, {"member": "Cu", "note": "It was also given starting structures that our other runs suggested, which other members may have lacked.", "r²SCAN": -1.0, "HSE06": -1.0, "DD-RSH-CAM": -1.0}, {"member": "Zn", "r²SCAN": -1.0, "HSE06": -1.0, "DD-RSH-CAM": -1.0}, {"member": "Ga", "r²SCAN": -1.0, "HSE06": -1.0, "DD-RSH-CAM": -1.0}, {"member": "Ge", "r²SCAN": -1.0}, {"member": "As", "r²SCAN": -1.0}, {"member": "Zr", "r²SCAN": 0.0, "HSE06": 0.0, "DD-RSH-CAM": 0.0}, {"member": "Nb", "r²SCAN": 1.0, "HSE06": 1.0, "DD-RSH-CAM": 1.0}, {"member": "Mo", "r²SCAN": 0.0, "HSE06": 0.0, "DD-RSH-CAM": 0.0}, {"member": "Ru", "r²SCAN": -1.0, "HSE06": -1.0, "DD-RSH-CAM": 0.0}, {"member": "Rh", "r²SCAN": -1.0, "HSE06": 0.0, "DD-RSH-CAM": 0.0}, {"member": "Pd", "note": "It was also given starting structures that our other runs suggested, which other members may have lacked.", "r²SCAN": -1.0, "HSE06": -1.0}, {"member": "Ag", "r²SCAN": -2.0, "HSE06": -2.0, "DD-RSH-CAM": -1.0}, {"member": "Cd", "note": "It was also given starting structures that our other runs suggested, which other members may have lacked.", "r²SCAN": 0.0, "HSE06": 0.0, "DD-RSH-CAM": 0.0}, {"member": "In", "r²SCAN": -1.0, "HSE06": -1.0}, {"member": "Sn", "r²SCAN": -1.0}, {"member": "Sb", "note": "HSE06 isn't given the part of the larger supercell's change that it has already gained.", "r²SCAN": -1.0}, {"member": "Er", "note": "Its 4f electrons are held in the core. In DD-RSH-CAM a state came from a start with a further trapped hole, which r²SCAN wasn't given.", "r²SCAN": -1.0}, {"member": "Hf", "r²SCAN": 0.0}, {"member": "Ta", "r²SCAN": 1.0, "HSE06": 1.0, "DD-RSH-CAM": 1.0}, {"member": "W", "r²SCAN": 0.0, "HSE06": 0.0, "DD-RSH-CAM": -1.0}, {"member": "Re", "r²SCAN": -1.0, "HSE06": -1.0, "DD-RSH-CAM": -1.0}, {"member": "Ir", "r²SCAN": -1.0, "HSE06": -1.0, "DD-RSH-CAM": -1.0}, {"member": "Pt", "r²SCAN": 0.0, "HSE06": 0.0, "DD-RSH-CAM": 0.0}, {"member": "Au", "r²SCAN": -1.0, "HSE06": -1.0, "DD-RSH-CAM": -1.0}, {"member": "Pb", "note": "In DD-RSH-CAM a state came from a start with a further trapped hole, which r²SCAN wasn't given.", "r²SCAN": -1.0}, {"member": "Bi", "r²SCAN": -1.0}], "agreement": {"all methods": {"on_each_member's_sign": {"agree": 13, "disagree": 0, "too_close_to_tell": 13}, "on_each_pair's_order": {"agree": 145, "disagree": 5, "too_close_to_tell": 175}}, "HSE06 against r²SCAN": {"on_each_member's_sign": {"agree": 14, "disagree": 0, "too_close_to_tell": 12}, "on_each_pair's_order": {"agree": 181, "disagree": 1, "too_close_to_tell": 143}, "mean_difference": 0.0, "mean_absolute_difference_as_percent_of_the_mean_size": 12.5, "mean_absolute_difference_in_changes_between_members_as_percent_of_their_mean_size": 20.7}, "DD-RSH-CAM against r²SCAN": {"on_each_member's_sign": {"agree": 11, "disagree": 0, "too_close_to_tell": 12}, "on_each_pair's_order": {"agree": 116, "disagree": 4, "too_close_to_tell": 133}, "mean_difference": 0.0435, "mean_absolute_difference_as_percent_of_the_mean_size": 35.7, "mean_absolute_difference_in_changes_between_members_as_percent_of_their_mean_size": 52.0}}}, {"quantity": "the distance from the guest to its nearest atom at that charge, in Å", "methods_and_checks": ["It is VASP's, in the first supercell, after a search in PBEsol, and wasn't checked against measurement. Each functional relaxes from the last one's structure, and stops once it's predicted to gain under 8 meV more (16 in r²SCAN, after its first step), so distances may be a few hundredths of an Å off its own minimum, or still the last one's."], "members": [{"member": "Be", "note": "In DD-RSH-CAM a state came from a start with a further trapped hole, which r²SCAN wasn't given.", "r²SCAN": 1.45}, {"member": "B", "r²SCAN": 1.3}, {"member": "Al", "r²SCAN": 1.66}, {"member": "P", "r²SCAN": 1.53}, {"member": "Sc", "note": "In DD-RSH-CAM a state came from a start with a further trapped hole, which r²SCAN wasn't given.", "r²SCAN": 1.91}, {"member": "Ti", "r²SCAN": 1.74}, {"member": "V", "note": "It has no larger supercell.", "r²SCAN": 1.68}, {"member": "Cr", "r²SCAN": 1.66}, {"member": "Mn", "r²SCAN": 1.67}, {"member": "Fe", "r²SCAN": 1.69}, {"member": "Co", "r²SCAN": 1.67}, {"member": "Cu", "note": "It was also given starting structures that our other runs suggested, which other members may have lacked.", "r²SCAN": 1.7}, {"member": "Zn", "r²SCAN": 1.76}, {"member": "Ga", "r²SCAN": 1.69}, {"member": "Ge", "r²SCAN": 1.74}, {"member": "As", "r²SCAN": 1.72}, {"member": "Zr", "r²SCAN": 1.88}, {"member": "Nb", "r²SCAN": 1.78}, {"member": "Mo", "r²SCAN": 1.74}, {"member": "Ru", "r²SCAN": 1.74}, {"member": "Rh", "r²SCAN": 1.77}, {"member": "Pd", "note": "It was also given starting structures that our other runs suggested, which other members may have lacked.", "r²SCAN": 1.77}, {"member": "Ag", "r²SCAN": 1.98}, {"member": "Cd", "note": "It was also given starting structures that our other runs suggested, which other members may have lacked.", "r²SCAN": 2.67}, {"member": "In", "r²SCAN": 1.9}, {"member": "Sn", "r²SCAN": 1.93}, {"member": "Sb", "note": "HSE06 isn't given the part of the larger supercell's change that it has already gained.", "r²SCAN": 1.92}, {"member": "Er", "note": "Its 4f electrons are held in the core. In DD-RSH-CAM a state came from a start with a further trapped hole, which r²SCAN wasn't given.", "r²SCAN": 2.0}, {"member": "Hf", "r²SCAN": 1.87}, {"member": "Ta", "r²SCAN": 1.8}, {"member": "W", "r²SCAN": 1.8}, {"member": "Re", "r²SCAN": 1.76}, {"member": "Ir", "r²SCAN": 1.7}, {"member": "Pt", "r²SCAN": 1.7}, {"member": "Au", "r²SCAN": 1.84}, {"member": "Pb", "note": "In DD-RSH-CAM a state came from a start with a further trapped hole, which r²SCAN wasn't given.", "r²SCAN": 2.05}, {"member": "Bi", "r²SCAN": 2.03}]}]}